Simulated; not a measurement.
{"material": "amorphous SiO₂/largely crystalline HfO₂ with an oxide layer of 75% Pm and 25% W", "family": "dipole layers between amorphous silica and largely crystalline hafnia", "design": {"dopant": "W", "codopant": "Pm", "share": 75}, "added_cations_1e14_per_cm2": {"Pm": 5.44, "W": 1.81}, "method": "Learned potentials made this structure. NEP89 quenched the two films, and PET-MAD relaxed them, and then, with every mass set to 25 u, melted the middle of the stack at 5000 K, held it at 3200 K for 4.5 ps, cooled it to 1400 K in 9 ps and then to 100 K, and relaxed it. r²SCAN in our DFT code at 500 eV (PAW, Γ point, dipole correction) then relaxed it for up to 12 steps, towards 0.12 eV/Å. Atoms tagged 0 stayed where the potentials put them, and those tagged 2 moved as one body. The undoped stacks' and crystalline oxides' values were calculated beforehand in our DFT code, with the same PAW files. A threshold shift is the vacuum step of a blank, which is the same stack with a layer of HfO₂, less this stack's. The learned potential is poor for open 4f shells, so it melted La in place of Pm, and only the DFT relaxation tells the two apart. There Pm is trivalent, with its 4f electrons held in the core, so their levels are left out of the gap.", "check_against_measurements": "This method missed its check: for six elements, differences between mean shifts were 0.32 V off, where 0.25 was allowed and predicting no change gives 0.44. That supports a large change's direction, and not its size. The other quantities are unchecked. No measured shift was compared for Pm. No measured shift was compared for W.", "limits": "There is no silicon channel, gate metal or fixed charge, and the layer was put at the interface by hand. The potentials have no explicit long-range electrostatics. PET-MAD's energies favour large dipoles more than r²SCAN's do, so it probably exaggerates differences between layers. The slab's free faces can set its gap. The melt's height is fixed by an assumed volume for each oxide, which the added thickness mostly repeats.", "note": "This is one small glass. Its step scatters from glass to glass by 0.6 to 1.2 V, depending on the layer, so only the mean of many is a prediction. A state's shares are as our DFT code divides it among the atoms, and another division would give other shares.", "caution": "Some of these results are doubtful; see the notes after them.", "zero_of_the_shifts": "The blank only adds HfO₂ to HfO₂, which should shift nothing, yet its vacuum step lies 0.26 ± 0.05 V from that of the stack with no layer, for an unknown cause. So the zero of these shifts is unsure by about that much, and those from the blank were mostly more negative than the measured ones.", "threshold_shift_of_all_cells_V": {"mean": -0.418, "standard_error": 0.075, "cells": 128, "mean_from_the_stack_with_no_layer": -0.153}, "r2SCAN": {"vacuum_step_hafnia_less_silica_eV": 0.443, "slab_gap_eV": 2.969, "highest_filled_state_shares": {"O": 0.95, "Si": 0.0, "Hf": 0.05, "W": 0.0, "Pm": 0.0}, "lowest_empty_state_shares": {"O": 0.4, "Si": 0.01, "Hf": 0.01, "W": 0.56, "Pm": 0.02}, "threshold_shift_V": -1.858, "largest_force_left_eV_per_angstrom": 3.189, "dopants": {"Pm": {"effective_coordination_number": 5.33, "oxygen_bond_angstrom": 2.364, "share_of_its_oxygens_on_Si": 0.32, "share_of_its_oxygens_on_Hf": 0.43}, "W": {"effective_coordination_number": 4.11, "oxygen_bond_angstrom": 1.821, "share_of_its_oxygens_on_Si": 0.22, "share_of_its_oxygens_on_Hf": 0.11}}, "Si_O_Si_bridges": 45, "oxygens_on_one_Si": 7, "O_O_bonds": 0}, "structure_from_the_learned_potentials": {"cell_angstrom": [10.5, 10.5, 30.0], "elements": "O O O O O Si Si O Si Si Si O Si Si O O O Si O Si Si O O Si Si Si O O O O O Si O O O O O O O O Si O O O Si O O O O O O O O Si O O O Si Si O Si Si Si O Si O Si O O O O O Hf O O O Hf O Hf O O O O O O O Hf O O O Hf Hf O O O O Hf O O O O O O Hf Hf O Hf O Hf O O Hf O O Hf Hf O O Hf O Hf O Hf O Hf O Hf O O Hf O Hf O O Hf O O O O O O O Hf Hf W O O O O O Pm W Pm Pm O O Pm Pm O O O O Pm O O O O", "tags": "10101100000011110010110100110001001100111010000101011100101101001011011021122222121211221221222121211111111222211122211221121112221212122121121111111111111111111111111", "positions_angstrom": [[9.444, 7.301, 10.216], [6.463, 9.793, 5.377], [8.28, 6.242, 12.358], [7.145, 3.904, 5.758], [0.942, 0.69, 12.147], [9.319, 0.746, 9.116], [5.062, 9.721, 6.215], [4.737, 3.018, 6.301], [2.286, 0.317, 6.294], [1.471, 7.931, 7.563], [6.609, 5.971, 8.65], [3.157, 4.156, 8.031], [3.608, 6.352, 11.393], [9.382, 6.0, 11.227], [1.207, 8.179, 9.164], [2.7, 5.548, 10.261], [5.326, 6.929, 8.275], [5.747, 4.28, 6.492], [2.621, 6.912, 12.535], [3.699, 2.698, 7.49], [0.053, 8.499, 10.257], [5.054, 2.751, 11.275], [3.79, 0.089, 5.658], [6.038, 2.923, 12.59], [8.681, 3.822, 6.325], [6.807, 9.943, 8.644], [9.85, 9.963, 9.964], [4.287, 7.614, 10.596], [4.597, 8.189, 6.105], [6.177, 4.528, 8.043], [0.676, 4.201, 8.669], [3.962, 2.124, 10.281], [8.748, 3.639, 7.945], [8.982, 10.395, 5.438], [0.204, 3.29, 13.778], [6.663, 6.323, 10.207], [1.889, 9.407, 7.006], [8.011, 6.479, 7.929], [9.733, 2.148, 9.883], [7.68, 0.728, 9.14], [2.214, 4.302, 9.34], [4.516, 2.015, 8.709], [3.139, 9.938, 13.187], [9.978, 0.842, 7.654], [9.97, 1.032, 6.038], [5.452, 10.163, 7.754], [8.366, 7.775, 5.615], [2.556, 2.987, 10.233], [2.732, 6.909, 7.311], [0.305, 5.904, 12.0], [0.962, 0.732, 5.43], [8.686, 0.149, 14.191], [3.441, 0.758, 11.007], [1.041, 7.173, 12.758], [9.45, 2.54, 5.678], [2.49, 1.681, 7.168], [6.351, 7.666, 12.21], [7.912, 9.303, 5.956], [5.895, 7.755, 10.681], [6.471, 9.058, 9.939], [9.066, 6.73, 6.669], [6.547, 5.92, 12.612], [4.341, 6.862, 6.966], [4.889, 5.607, 6.061], [2.496, 0.696, 12.339], [9.337, 5.275, 5.988], [9.731, 3.671, 9.216], [2.771, 2.014, 13.375], [0.046, 7.358, 7.0], [4.816, 5.613, 12.188], [9.169, 4.627, 10.382], [7.828, 9.237, 7.589], [9.51, 9.4, 23.083], [9.237, 5.674, 20.903], [7.083, 1.697, 12.702], [0.122, 0.65, 22.804], [6.841, 7.65, 24.174], [5.69, 2.4, 24.614], [4.25, 2.398, 23.094], [2.882, 9.391, 24.556], [1.144, 7.681, 18.815], [0.438, 5.9, 24.619], [5.387, 2.917, 14.096], [5.69, 5.903, 24.614], [9.268, 0.427, 18.7], [6.311, 4.545, 19.565], [6.842, 4.15, 24.179], [2.88, 5.895, 24.567], [7.153, 2.292, 19.351], [0.123, 4.148, 22.807], [9.507, 2.4, 23.086], [2.561, 7.666, 20.482], [2.844, 0.648, 22.608], [5.37, 4.148, 22.798], [2.881, 2.39, 24.572], [3.956, 9.377, 20.892], [9.508, 5.9, 23.082], [9.173, 7.69, 18.669], [0.438, 2.397, 24.623], [9.073, 4.257, 18.777], [4.085, 2.401, 20.958], [6.872, 4.294, 12.366], [1.453, 2.195, 16.034], [7.526, 7.651, 17.518], [10.35, 6.032, 19.183], [3.986, 5.934, 20.834], [0.005, 9.376, 19.309], [5.371, 7.646, 22.788], [4.253, 5.896, 23.093], [2.848, 7.636, 22.608], [8.129, 2.404, 24.551], [4.88, 5.955, 18.911], [9.369, 9.587, 20.933], [1.44, 5.756, 20.458], [1.59, 7.645, 24.193], [1.588, 4.145, 24.199], [8.098, 4.15, 22.594], [6.857, 5.685, 17.093], [5.102, 2.48, 19.108], [8.098, 0.654, 22.594], [6.838, 0.651, 24.177], [8.564, 7.902, 15.907], [2.647, 0.578, 20.362], [8.129, 9.401, 24.544], [2.634, 4.102, 20.567], [1.57, 2.477, 20.134], [8.165, 0.654, 20.422], [2.845, 4.138, 22.615], [0.439, 9.398, 24.621], [4.255, 9.396, 23.085], [8.386, 2.64, 16.363], [1.59, 0.646, 24.195], [3.729, 7.953, 15.284], [0.126, 7.651, 22.799], [7.445, 3.807, 17.589], [5.69, 9.4, 24.607], [8.13, 5.904, 24.546], [1.463, 9.378, 20.777], [8.1, 7.648, 22.592], [4.186, 0.686, 18.914], [6.518, 10.187, 20.258], [5.368, 0.65, 22.792], [8.05, 4.09, 20.559], [5.27, 9.27, 19.111], [1.763, 3.038, 14.529], [3.75, 7.783, 18.878], [2.513, 4.611, 14.899], [0.756, 5.146, 17.646], [6.526, 6.212, 14.216], [3.778, 4.023, 18.942], [5.043, 4.959, 15.322], [4.266, 9.478, 14.588], [9.381, 1.558, 12.627], [1.888, 6.722, 16.475], [0.576, 8.468, 11.802], [5.663, 2.951, 17.15], [0.182, 2.265, 18.161], [8.321, 8.314, 13.874], [6.248, 7.417, 19.192], [3.983, 5.876, 17.099], [9.179, 2.439, 20.966], [1.384, 0.295, 18.725], [6.843, 1.151, 15.302], [0.64, 7.369, 14.281], [4.174, 0.256, 15.746], [6.006, 9.514, 14.223], [6.387, 9.321, 17.393]]}, "structure_after_r2SCAN": {"cell_angstrom": [10.5, 10.5, 30.0], "elements": "O O O O O Si Si O Si Si Si O Si Si O O O Si O Si Si O O Si Si Si O O O O O Si O O O O O O O O Si O O O Si O O O O O O O O Si O O O Si Si O Si Si Si O Si O Si O O O O O Hf O O O Hf O Hf O O O O O O O Hf O O O Hf Hf O O O O Hf O O O O O O Hf Hf O Hf O Hf O O Hf O O Hf Hf O O Hf O Hf O Hf O Hf O Hf O O Hf O Hf O O Hf O O O O O O O Hf Hf W O O O O O Pm W Pm Pm O O Pm Pm O O O O Pm O O O O", "tags": "10101100000011110010110100110001001100111010000101011100101101001011011021122222121211221221222121211111111222211122211221121112221212122121121111111111111111111111111", "positions_angstrom": [[9.452, 7.304, 10.164], [6.463, 9.793, 5.377], [8.298, 6.359, 12.364], [7.145, 3.904, 5.758], [1.231, 0.507, 12.174], [9.317, 0.763, 9.109], [5.062, 9.721, 6.215], [4.737, 3.018, 6.301], [2.286, 0.317, 6.294], [1.471, 7.931, 7.563], [6.609, 5.971, 8.65], [3.157, 4.156, 8.031], [3.559, 6.365, 11.431], [9.372, 6.032, 11.228], [1.194, 8.226, 9.155], [2.69, 5.549, 10.267], [5.326, 6.929, 8.275], [5.747, 4.28, 6.492], [2.548, 6.953, 12.537], [3.699, 2.698, 7.49], [0.044, 8.508, 10.27], [5.197, 2.903, 11.06], [3.79, 0.089, 5.658], [6.22, 3.029, 12.326], [8.681, 3.822, 6.325], [6.807, 9.943, 8.644], [9.845, 10.009, 10.016], [4.26, 7.602, 10.601], [4.597, 8.189, 6.105], [6.177, 4.528, 8.043], [0.676, 4.201, 8.669], [4.017, 2.162, 10.279], [8.748, 3.639, 7.945], [8.982, 10.395, 5.438], [0.112, 2.944, 13.361], [6.655, 6.347, 10.194], [1.889, 9.407, 7.006], [8.011, 6.479, 7.929], [9.739, 2.169, 9.864], [7.686, 0.734, 9.111], [2.219, 4.295, 9.353], [4.516, 2.015, 8.709], [3.536, 9.942, 13.292], [9.978, 0.842, 7.654], [9.97, 1.032, 6.038], [5.452, 10.163, 7.754], [8.366, 7.775, 5.615], [2.572, 2.972, 10.234], [2.732, 6.909, 7.311], [0.289, 5.891, 11.985], [0.962, 0.732, 5.43], [8.69, -0.03, 13.804], [3.658, 0.811, 11.091], [0.964, 7.17, 12.778], [9.45, 2.54, 5.678], [2.49, 1.681, 7.168], [6.332, 7.688, 12.186], [7.912, 9.303, 5.956], [5.865, 7.765, 10.664], [6.457, 9.067, 9.93], [9.066, 6.73, 6.669], [6.541, 5.995, 12.577], [4.341, 6.862, 6.966], [4.889, 5.607, 6.061], [2.772, 0.603, 12.461], [9.337, 5.275, 5.988], [9.721, 3.709, 9.222], [2.879, 1.982, 13.459], [0.046, 7.358, 7.0], [4.749, 5.634, 12.256], [9.137, 4.68, 10.349], [7.828, 9.237, 7.589], [8.741, 9.131, 22.646], [8.612, 5.417, 20.494], [7.31, 1.837, 12.38], [-0.646, 0.381, 22.366], [6.073, 7.38, 23.736], [4.921, 2.131, 24.176], [3.482, 2.129, 22.656], [2.113, 9.122, 24.118], [0.403, 7.467, 18.385], [-0.331, 5.631, 24.182], [5.523, 2.92, 13.795], [4.922, 5.634, 24.176], [8.48, 0.188, 18.286], [5.865, 4.561, 19.1], [6.074, 3.882, 23.742], [2.112, 5.626, 24.13], [6.424, 2.186, 18.949], [-0.645, 3.879, 22.369], [8.739, 2.131, 22.648], [1.78, 7.421, 20.062], [2.076, 0.379, 22.171], [4.602, 3.879, 22.36], [2.113, 2.121, 24.135], [3.187, 9.114, 20.4], [8.74, 5.631, 22.644], [8.397, 7.322, 18.444], [-0.33, 2.128, 24.186], [8.578, 3.904, 18.406], [3.362, 2.095, 20.475], [6.927, 4.455, 12.164], [1.091, 2.147, 15.884], [6.853, 7.391, 17.152], [9.708, 5.732, 18.714], [3.284, 5.679, 20.442], [-0.825, 9.096, 18.876], [4.603, 7.377, 22.35], [3.484, 5.627, 22.655], [2.079, 7.367, 22.17], [7.36, 2.135, 24.114], [4.271, 5.719, 18.606], [8.538, 9.338, 20.49], [0.78, 5.49, 19.992], [0.822, 7.376, 23.755], [0.82, 3.876, 23.762], [7.329, 3.881, 22.157], [6.565, 5.448, 16.62], [4.391, 2.12, 18.598], [7.329, 0.385, 22.156], [6.07, 0.382, 23.739], [8.14, 8.234, 15.965], [1.827, 0.344, 19.89], [7.361, 9.132, 24.106], [1.969, 3.826, 20.108], [0.849, 2.274, 19.577], [7.403, 0.437, 19.978], [2.077, 3.869, 22.178], [-0.329, 9.129, 24.183], [3.486, 9.127, 22.648], [8.024, 2.339, 16.184], [0.822, 0.377, 23.757], [3.026, 8.301, 15.383], [-0.643, 7.382, 22.361], [6.887, 3.563, 17.251], [4.922, 9.131, 24.169], [7.361, 5.635, 24.108], [0.668, 9.123, 20.343], [7.332, 7.379, 22.154], [3.299, 0.426, 18.374], [5.625, 10.255, 19.531], [4.6, 0.381, 22.354], [7.444, 3.872, 20.158], [4.402, 9.027, 18.64], [1.575, 2.922, 14.384], [2.936, 7.459, 18.408], [2.159, 4.577, 14.675], [0.214, 5.018, 17.171], [6.428, 6.191, 14.18], [3.22, 3.781, 18.547], [4.724, 4.837, 14.923], [4.407, 9.514, 14.952], [9.578, 1.188, 12.278], [1.651, 6.716, 16.438], [0.497, 8.456, 11.822], [5.077, 2.908, 16.761], [-0.57, 1.94, 17.662], [8.274, 8.264, 13.878], [5.515, 7.324, 18.786], [3.713, 5.712, 16.689], [8.452, 2.14, 20.551], [0.579, 0.017, 18.285], [6.842, 1.093, 14.715], [0.486, 7.353, 14.268], [4.357, 0.662, 15.573], [6.094, 9.329, 14.295], [5.387, 8.891, 16.776]]}, "notes_on_the_results": {"known_limit": "Where our DFT code holds a lanthanide's 4f shell in the core, it uses pslibrary's PAW files with an added f projector. That projector was set by agreement with VASP, so a repeat in VASP isn't wholly independent. "}, "run_times": ["melt and quench of 2 cells with the learned potential PET-MAD, 64 runs (167 atoms): 3,200 to 5,192 s each on 4 vCPUs (AMD EPYC, Intel Xeon).", "r²SCAN relaxation in our DFT code, 128 runs (167 atoms): 168 to 844 s each on 16 vCPUs (AMD EPYC, Intel Xeon).", "HSE06 single point in our DFT code, 4 runs (167 atoms): 476 to 1,114 s each on 16 vCPUs (AMD EPYC, Intel Xeon)."]}